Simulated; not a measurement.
{"formula": "Ti2Ni4Zn3", "space_group": "C2/m", "property": "orbital make-up of the electronic states", "method": {"name": "r²SCAN, with Löwdin's projections of the states", "program": "our DFT code", "known_error": "In our tests on 61 crystals, our DFT code and VASP agreed within 0.05 eV on a centre and 1 point on a share nine times in ten, but another choice of orbitals often changes a share by 10 to 60% of itself, and typically moves a centre by 0.1 eV, or by 0.3 for an early metal's d and 0.7 for a metal's p."}, "notes": ["Our DFT code projects the states on free atoms' orbitals, made orthogonal by Löwdin's method, and our own script averages over energy, so counts and shares are approximate.", "A shell's centre is the mean energy of the middle 80% of its filled states, over all its element's atoms, and its marks are the means around their 10% and 90% points. Its count includes its share of the bonds, so a formally empty shell has one too.", "In our tests against measurement (in arXiv:1505.05245 and arXiv:2007.11150), r²SCAN put the d states of Zn and Cd 1.6 to 3.2 eV too high.", "Energies are from the Fermi level, and states are counted down to −12 eV, or −17 for Ti 3d and Zn 3d. A shell may have gaps between its marks, so its centre is a mean and needn't be a level. Weight in a distant band can pull a mark far out, and the centre too.", "Densities of states are of both spins, and are converged to about 5%, except beside narrow peaks and in dips. Those at the Fermi level are averaged over about 0.1 eV, so beside a steep edge they take in its tail.", "The rest of the states lies in shells that aren't named, such as most elements' outer s, or in no orbital, as between the atoms. Most metals' empty p shells aren't projected on, so their neighbours' counts and shares take in part of that weight."], "values": {"filled_shells": {"Ti 3d": {"electrons_per_atom": 3.1, "centre_eV": -2.54, "lower_mark_eV": -5.4, "upper_mark_eV": -0.6}, "Ni 3d": {"electrons_per_atom": 8.9, "centre_eV": -2.44, "lower_mark_eV": -3.7, "upper_mark_eV": -1.4}, "Zn 3d": {"electrons_per_atom": 9.9, "centre_eV": -7.78, "lower_mark_eV": -8.2, "upper_mark_eV": -7.3}}, "states_at_the_fermi_level_per_eV_per_atom": 0.42, "mean_states_per_eV_per_atom_in_ranges_from_the_fermi_level": {"−1.5 to 0 eV": 0.54, "−0.3 to 0 eV": 0.27, "0 to 0.3 eV": 0.83, "0 to 1.5 eV": 0.88}, "shares_at_the_fermi_level_percent": {"Ni 3d": 40, "Ti 3d": 37, "Zn 3d": 1, "the rest": 22}, "states_at_the_fermi_level_per_eV_per_atom_of_its_element": {"Ti 3d": 0.71, "Ni 3d": 0.37, "Zn 3d": 0.007}}, "structure": {"cell": {"a": 7.775, "b": 3.772, "c": 7.786, "beta": 102.28}, "sites": [["Ti", "4i", 0.3298, 0, 0.7845], ["Ni", "4i", 0.0077, 0, 0.3302], ["Ni", "4i", 0.336, 0, 0.1107], ["Zn", "2a", 0, 0, 0], ["Zn", "4i", 0.3405, 0, 0.438]], "relaxed_in": "r²SCAN", "starting_structure": "a calculated one from the Alexandria database"}, "ground_state": {"method": "r²SCAN", "program": "our DFT code", "energy_above_hull_meV_per_atom": 24, "magnetic_order": "none"}, "notes_on_the_results": {"notes": ["Within 1.5 eV of the Fermi level the density of states, per eV and atom and averaged over about 0.1 eV, is highest (1.15) at +1.25 eV. Within 1.5 eV of the Fermi level it is lowest (0.26) at −0.25 eV."]}, "run_times": {"this_property": ["Our DFT code, r²SCAN single point with density of states (9 atoms, 605 k-points, 3,249-point k-mesh for the density of states): 41 s on 16 vCPUs (AMD EPYC)."]}}